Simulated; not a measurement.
{"formula": "Tl(H2)(SH)", "space_group": "Pmc2_1", "property": "band gap", "method": {"name": "HSE06, without phonons or spin–orbit coupling, but for the values that name the coupling", "program": "dft", "known_error": "In our tests on 56 compounds of Tl, Pb or Bi, HSE06 without spin–orbit coupling missed the measured gap by 0.5 eV on average, and was usually too wide."}, "notes": ["The change that spin–orbit coupling makes to the gap is from HSE06 made self-consistent with it.", "In our tests on 16 gaps under 4 eV, HSE06 with the coupling was 0.2 eV narrower than measured on average, and it can be 1 eV narrower in an ionic crystal.", "Coordinates of k are in the reciprocal axes of the conventional cell."], "structure": {"cell": {"a": 4.031, "b": 6.631, "c": 7.175}, "sites": [["Tl", "2a", 0, 0.2176, 0], ["H", "2b", 0.5, 0.196, 0.4065], ["H", "2b", 0.5, 0.366, 0.6888], ["H", "2b", 0.5, 0.4763, 0.6669], ["S", "2b", 0.5, 0.0488, 0.2777]], "relaxed_in": "r²SCAN+rVV10", "starting_structure": "a calculated one from the Alexandria database"}, "values": {"band_gap_eV": 2.76, "gap_type": "indirect", "valence_top_at": "zone-boundary point k = (0, 0.5, 0)", "conduction_bottom_at": "zone-boundary point k = (0.5, 0.5, 0)", "least_direct_gap_eV": 3.17, "least_direct_gap_at": "zone-boundary point k = (0.5, 0.5, 0)", "band_gap_with_spin_orbit_eV": 2.32, "least_direct_gap_with_spin_orbit_eV": 2.73}, "ground_state": {"method": "r²SCAN+rVV10", "program": "dft", "energy_above_hull_meV_per_atom": 39, "band_gap_eV": 2.45, "band_gap_with_spin_orbit_eV": 1.92, "magnetic_order": "none"}, "run_times": {"this_property": ["HSE06 single point with band energies, 2 runs (10 atoms): 9 s (24 k-points, bands at 3 k-points) and 11 s (54 k-points, bands at 7 k-points) on 16 vCPUs (AMD EPYC).", "HSE06+SOC single point with band energies (10 atoms, 24 k-points, bands at 3 k-points): 42 s on 16 vCPUs (Intel Xeon).", "Together these used 17 vCPU-minutes."]}}